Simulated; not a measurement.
{"formula": "Ba2InSn3", "space_group": "Fmmm", "property": "orbital make-up of the electronic states", "method": {"name": "r²SCAN, with Löwdin's projections of the states", "program": "our DFT code", "known_error": "In our tests on 61 crystals, our DFT code and VASP agreed within 0.05 eV on a centre and 1 point on a share nine times in ten, but another choice of orbitals often changes a share by 10 to 60% of itself, and typically moves a centre by 0.1 eV, or by 0.3 for an early metal's d and 0.7 for a metal's p."}, "notes": ["Our DFT code projects the states on free atoms' orbitals, made orthogonal by Löwdin's method, and our own script averages over energy, so counts and shares are approximate.", "A shell's centre is the mean energy of the middle 80% of its filled states, over all its element's atoms, and its marks are the means around their 10% and 90% points. Its count includes its share of the bonds, so a formally empty shell has one too.", "Energies are from the Fermi level, and states are counted down to −17 eV. A shell may have gaps between its marks, so its centre is a mean and needn't be a level. Weight in a distant band can pull a mark far out, and the centre too.", "Densities of states are of both spins, and are converged to about 5%, except beside narrow peaks and in dips. Those at the Fermi level are averaged over about 0.1 eV, so beside a steep edge they take in its tail.", "The rest of the states lies in shells that aren't named, such as most elements' outer s, or in no orbital, as between the atoms. Most metals' empty p shells aren't projected on, so their neighbours' counts and shares take in part of that weight.", "The empty d shell of Ba is projected on for the shares, and not for the counts.", "The d shell of Ba is wide enough to take in part of the neighbours' states, so its weight at the Fermi level can be too high.", "These states are calculated without spin–orbit coupling, which would split Ba 5p, In 5p and Sn 5p."], "caution": "The crystal's structure or ground state is in some doubt; see the notes after the results.", "values": {"filled_shells": {"Ba 5p": {"electrons_per_atom": 6.0, "centre_eV": -14.06, "lower_mark_eV": -14.2, "upper_mark_eV": -13.9}, "In 5s": {"electrons_per_atom": 1.3, "centre_eV": -6.0, "lower_mark_eV": -8.7, "upper_mark_eV": -2.3}, "In 5p": {"electrons_per_atom": 2.4, "centre_eV": -2.74, "lower_mark_eV": -8.2, "upper_mark_eV": -0.4}, "Sn 5s": {"electrons_per_atom": 1.5, "centre_eV": -7.46, "lower_mark_eV": -9.2, "upper_mark_eV": -3.0}, "Sn 5p": {"electrons_per_atom": 3.2, "centre_eV": -2.38, "lower_mark_eV": -6.6, "upper_mark_eV": -0.6}}, "states_at_the_fermi_level_per_eV_per_atom": 0.58, "mean_states_per_eV_per_atom_in_ranges_from_the_fermi_level": {"−1.5 to 0 eV": 0.56, "−0.3 to 0 eV": 0.59, "0 to 0.3 eV": 0.5, "0 to 1.5 eV": 0.52}, "shares_at_the_fermi_level_percent": {"Sn 5p": 35, "Ba 5d": 33, "In 5p": 12, "Sn 5s": 11, "In 5s": 4, "the rest": 4}, "states_at_the_fermi_level_per_eV_per_atom_of_its_element": {"Ba 5d": 0.58, "In 5s": 0.14, "In 5p": 0.44, "Sn 5s": 0.13, "Sn 5p": 0.41}}, "structure": {"cell": {"a": 10.066, "b": 10.26, "c": 16.671}, "sites": [["Ba", "8f", 0.25, 0.25, 0.25], ["Ba", "8g", 0.2422, 0, 0], ["In", "8i", 0, 0, 0.3353], ["Sn", "8i", 0, 0, 0.165], ["Sn", "16m", 0, 0.2435, 0.4143]], "relaxed_in": "r²SCAN", "starting_structure": "a calculated one from the Alexandria database"}, "ground_state": {"method": "r²SCAN", "program": "our DFT code", "energy_above_hull_meV_per_atom": 89, "magnetic_order": "none"}, "notes_on_the_results": {"notes": ["Within 1.5 eV of the Fermi level the density of states, per eV and atom and averaged over about 0.1 eV, is highest (0.76) at −1.40 eV. Within 1.5 eV of the Fermi level it is lowest (0.39) at +0.35 eV.", "The remaining notes are on the crystal's structure and ground state.", "Another structure of this formula, one from Alexandria in space group Cm, lies 63 meV per atom below the crystal."]}, "run_times": {"this_property": ["Our DFT code, r²SCAN single point with density of states, 2 runs (12 atoms, 6×6×6 k-mesh, 10×10×10 k-mesh for the density of states): 85 to 91 s each on 16 vCPUs (Intel Xeon).", "Of these, the runs added for the analysis of the shells (methods run: r²SCAN) used 23 vCPU-minutes.", "Of these, the runs added for the analysis of the Fermi level (methods run: r²SCAN) used 24 vCPU-minutes.", "A calculation may also rest on runs that weren't added for it."]}}